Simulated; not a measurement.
{"formula": "EuAg5", "space_group": "P6/mmm", "property": "surface energy and work function", "of": {"face": "(1 0 -1 1)", "termination": "half a plane of Ag, with Ag at 0.56 Å and EuAg2 at 1.68 Å beneath it as cut"}, "method": {"name": "r²SCAN on a slab", "program": "dft", "known_error": "In our r²SCAN tests on four faces of Fe and Ni, work functions were 0.25 to 1.0 eV too low, and Fe's mean surface energy matched measurement; other magnets' are untested."}, "notes": ["The slab was started in the crystal's magnetic order, and no other was tried at the face.", "The surface stress is rough: in our test on one face of a metal, it went from 0.8 to 1.9 N/m with the mesh and the thickness.", "The moments are sizes, for each element's outermost atoms, however deep those lie. Each is within a sphere whose radius is about 0.4 of its atom's shortest bond, so a change in that bond at the face changes the value by that alone.", "The cut leaves half of one plane on each side, and a face that ends in a whole plane can have very different values.", "The cut breaks 26.4 Ag–Ag (2.82 to 3.25 Å) and 21.1 Eu–Ag (3.25 to 3.65 Å) bonds per nm², for the two new faces together.", "The slab is bare and stoichiometric. A learned potential (PET-OMat) chose its cut and starting positions, from which r²SCAN relaxed it. A reconstruction may have been missed, and no other thickness was tried.", "The remaining notes are on the crystal's structure and ground state.", "r²SCAN puts Eu's filled 4f levels too high, which narrows the gap of a compound of divalent Eu or closes it, and its volume can be 5% too small.", "r²SCAN can choose the wrong magnetic order in a metal."], "values": {"surface_energy_J_per_m2": 0.92, "work_function_eV": 3.89, "tensile_surface_stress_averaged_over_directions_N_per_m": 0.5, "outer_atoms_move_out_from_slab_middle_A": {"Ag": -0.18}, "moment_within_spheres_of_topmost_atoms_μB": {"Eu": 6.92}, "their_moment_within_spheres_in_the_crystal_μB": {"Eu": 6.9}}, "structure": {"cell": {"a": 5.635, "c": 4.629}, "sites": [["Eu", "1a", 0, 0, 0], ["Ag", "2c", "1/3", "2/3", 0], ["Ag", "3g", 0.5, 0, 0.5]], "relaxed_in": "r²SCAN", "starting_structure": "a measured one from the Crystallography Open Database", "slab": {"atoms": 48, "thickness_A": 13.4, "surface_cell": {"a": 7.29, "b": 10.8, "gamma": 74.2}}}, "ground_state": {"method": "r²SCAN", "program": "dft", "energy_above_hull_meV_per_atom": 0, "magnetic_order": "ferromagnetic"}, "notes_on_the_results": {"notes": ["Another cut of this face gives 0.92 J/m², as the mean of its two sides.", "Another cut of this face gives 0.91 J/m², as the mean of its two sides."]}, "run_times": {"this_property": ["The learned potential PET-OMat, first guess at the structure, which DFT may not use (6 atoms): 8 s on 4 vCPUs (AMD EPYC).", "The learned potential PET-OMat, screening and relaxations of candidate slabs, 3 runs (at most 96 atoms): from 34 s (1 face) to 3.0 min (12 faces) on 16 vCPUs (AMD EPYC), summing to 4.3 min.", "r²SCAN relaxation in a fixed cell, 6 runs (spin-polarised, cell with vacuum): from 27 s (18 atoms, 49 k-points, 3 steps) to 5.6 min (48 atoms, 20 k-points, 4 steps) on 16 vCPUs (AMD EPYC), summing to 16 min.", "r²SCAN single point, 9 runs (spin-polarised): from 27 s (6 atoms, 2,000 k-points) to 7.6 min (48 atoms, 40 k-points, cell with vacuum) on 16 vCPUs (AMD EPYC), summing to 23 min.", "r²SCAN single point, 2 runs (6 atoms, spin-polarised): 28 s (1,500 k-points) and 1.9 min (1,680 k-points) on 4 vCPUs (AMD EPYC).", "Together these used 12 vCPU-hours.", "These runs were for 6 cuts of its faces together."]}}